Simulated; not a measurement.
{"formula": "Sr2BiIrO6", "space_group": "P2_1/c", "property": "lattice thermal conductivity", "of": {"temperature_K": 300}, "method": {"name": "harmonic phonons by finite displacements in r²SCAN", "program": "Our DFT code for the forces and phonopy 4.13 for the interpolation, with our own scripts for the force constants and sums", "known_error": "In our tests of r²SCAN, 11 of 136 crystals with a measured structure had an imaginary mode, and in 7 crystals whose lowest mode was at 20i to 73i cm⁻¹, VASP's lay within 9 cm⁻¹ of it."}, "notes": ["The electrons are smeared by 0.15 eV, which weakens any anomaly that comes from the Fermi surface.", "The k-points can move a metal's low modes far: in our tests a denser mesh raised one by half in one metal, and made a large imaginary one real in another.", "The spectrum is that of this magnetic state, and weak moments that the real metal lacks could hide an instability.", "Wavevectors q are in the reciprocal axes of the conventional cell.", "The vibrations are calculated without spin–orbit coupling, which can shift them with such heavy atoms.", "The remaining notes are on the crystal's structure and ground state.", "Without a U, r²SCAN can turn an insulating oxide or halide with moments into a metal.", "The magnetic orders were compared without spin–orbit coupling, which is strong on Ir, and can change which is lowest.", "r²SCAN can give a metal moments that are too large, or that the real one lacks, and can choose the wrong order."], "caution": "Some of these results are doubtful; see the notes after them.", "structure": {"cell": {"a": 5.813, "b": 5.984, "c": 10.007, "beta": 124.82}, "sites": [["Sr", "4e", 0.2664, 0.049, 0.7507], ["Bi", "2a", 0, 0, 0], ["Ir", "2d", 0.5, 0, 0.5], ["O", "4e", 0.1802, 0.0317, 0.2744], ["O", "4e", 0.2718, 0.6913, 0.0459], ["O", "4e", 0.3683, 0.2262, 0.0547]], "relaxed_in": "r²SCAN", "starting_structure": "a calculated one from the Alexandria database"}, "values": {"conductivity_W_per_m_K": null}, "ground_state": {"method": "r²SCAN", "program": "our DFT code", "energy_above_hull_meV_per_atom": 42, "magnetic_order": "antiferromagnetic"}, "notes_on_the_results": {"notes": ["No conductivity was calculated, since the Boltzmann equation needs every phonon to be real.", "The imaginary modes weren't calculated again with more k-points, although too few can make one where the bands are steep.", "There are imaginary modes at 2 of the 8 wavevectors that were calculated. The lowest calculated mode is 90i cm⁻¹ at q = (0, 1/2, 1/2). It has 46% of its kinetic energy on O and 44% on Bi. O moves furthest. So in r²SCAN the crystal would distort at 0 K, but that functional can invent such a mode in a magnetic metal. In our test it gave a stable ferromagnet (hcp Co) a mode of about 250i cm⁻¹ in two codes, where PBEsol has a real one at 266 cm⁻¹."]}, "run_times": {"this_property": ["Our DFT code, r²SCAN single point, 145 runs (spin-polarised): from 28 s (20 atoms, 192 k-points) to 7.3 min (40 atoms, 96 k-points) on 16 vCPUs, summing to 8.4 h.", "phonopy, phonon spectrum and thermal properties from given force constants (20 atoms): 3 s on 4 vCPUs (Intel Xeon).", "phonopy, phonon density of states from given force constants (20 atoms): 3 s on 4 vCPUs (Intel Xeon).", "Together these used 134 vCPU-hours."]}}